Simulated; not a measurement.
{"material": "amorphous SiO₂/largely crystalline HfO₂ with an oxide layer of 75% U and 25% B", "family": "dipole layers between amorphous silica and largely crystalline hafnia", "design": {"dopant": "U", "codopant": "B", "share": 25}, "added_cations_1e14_per_cm2": {"B": 1.81, "U": 5.44}, "method": "Learned potentials made this structure. NEP89 quenched the two films, and PET-MAD relaxed them, and then, with every mass set to 25 u, melted the middle of the stack at 5000 K, held it at 3200 K for 4.5 ps, cooled it to 1400 K in 9 ps and then to 100 K, and relaxed it. r²SCAN at 500 eV (PAW, Γ point, dipole correction) then relaxed it for up to 12 steps, towards 0.12 eV/Å. Atoms tagged 0 stayed where the potentials put them, and those tagged 2 moved as one body. The undoped stacks' and crystalline oxides' values were calculated beforehand in the DFT code, with the same PAW files. A threshold shift is the vacuum step of a blank, which is the same stack with a layer of HfO₂, less this stack's.", "check_against_measurements": "This method missed its check: for six elements, differences between mean shifts were 0.32 V off, where 0.25 was allowed and predicting no change gives 0.44. That supports a large change's direction, and not its size. The other quantities are unchecked. No measured shift was compared for B. No measured shift was compared for U.", "limits": "There is no silicon channel, gate metal or fixed charge, and the layer was put at the interface by hand. The potentials have no explicit long-range electrostatics. PET-MAD's energies favour large dipoles more than r²SCAN's do, so it probably exaggerates differences between layers. The slab's free faces can set its gap. The melt's height is fixed by an assumed volume for each oxide, which the added thickness mostly repeats.", "note": "This is one small glass. Its step scatters from glass to glass by 0.6 to 1.2 V, depending on the layer, so only the mean of many is a prediction. A state's shares are as the DFT code divides it among the atoms, and another division would give other shares.", "zero_of_the_shifts": "The blank only adds HfO₂ to HfO₂, which should shift nothing, yet its vacuum step lies 0.26 ± 0.05 V from that of the stack with no layer, for an unknown cause. So the zero of these shifts is unsure by about that much, and those from the blank were mostly more negative than the measured ones.", "threshold_shift_of_all_cells_V": {"mean": -0.336, "standard_error": 0.064, "cells": 117, "mean_from_the_stack_with_no_layer": -0.076}, "r2SCAN": {"vacuum_step_hafnia_less_silica_eV": -2.118, "slab_gap_eV": 1.444, "highest_filled_state_shares": {"O": 0.9, "Si": 0.01, "Hf": 0.01, "U": 0.06, "B": 0.01}, "lowest_empty_state_shares": {"O": 0.09, "Si": 0.0, "Hf": 0.0, "U": 0.91, "B": 0.0}, "threshold_shift_V": 1.119, "largest_force_left_eV_per_angstrom": 1.276, "dopants": {"B": {"effective_coordination_number": 2.96, "oxygen_bond_angstrom": 1.388, "share_of_its_oxygens_on_Si": 0.33, "share_of_its_oxygens_on_Hf": 0.5}, "U": {"effective_coordination_number": 4.29, "oxygen_bond_angstrom": 2.003, "share_of_its_oxygens_on_Si": 0.12, "share_of_its_oxygens_on_Hf": 0.52}}, "Si_O_Si_bridges": 45, "oxygens_on_one_Si": 6, "O_O_bonds": 0}, "structure_from_the_learned_potentials": {"cell_angstrom": [10.5, 10.5, 30.0], "elements": "O O Si Si Si Si O Si O O O Si O O O O O O O O Si Si Si Si O O O O O O O Si O O O O O O Si O Si O O O Si Si Si Si O O Si Si Si O O O Si O O O O O O Si Si Si O O O O O O Hf O O O Hf O Hf O O Hf Hf O Hf O O O O Hf O Hf Hf O O O O O O O O O O O O O O O O Hf O O Hf Hf O Hf O O O O Hf Hf Hf O Hf Hf Hf Hf O O O O O O Hf O O O O Hf Hf O O Hf O U O B O B O O U O O O O O U O O O U O O O U O O O O U O", "tags": "01000011111001110101001001000010001001101101101111101111101100010011000011211122222122212221112211222121211111121222211212121221121122211211212111111111111111111111111111111", "positions_angstrom": [[1.488, 1.186, 6.847], [3.589, 1.286, 9.983], [5.208, 3.607, 6.191], [2.001, 6.512, 8.412], [0.108, 1.765, 7.541], [2.524, 10.424, 6.621], [0.94, 3.402, 10.976], [8.672, 0.775, 13.859], [2.636, 5.336, 11.752], [1.2, 9.229, 12.281], [7.104, 0.59, 13.54], [10.142, 4.735, 7.841], [2.964, 9.984, 8.14], [9.534, 9.165, 10.471], [4.713, 9.416, 9.925], [9.107, 0.461, 15.358], [0.076, 7.246, 5.047], [5.367, 1.355, 11.896], [6.92, 10.474, 6.059], [9.288, 10.061, 12.953], [5.449, 0.636, 6.393], [6.545, 5.991, 6.332], [3.56, 6.154, 10.724], [3.738, 6.014, 6.056], [5.057, 3.62, 7.807], [6.756, 3.997, 9.864], [7.717, 6.801, 5.576], [5.443, 2.107, 5.714], [2.614, 6.814, 5.223], [1.752, 9.341, 5.689], [2.479, 7.013, 9.845], [5.653, 4.68, 8.87], [9.348, 0.839, 7.032], [1.266, 7.563, 7.415], [6.968, 8.096, 10.274], [9.539, 5.99, 7.02], [3.376, 6.123, 7.641], [3.014, 0.269, 12.44], [8.304, 3.958, 10.341], [9.103, 8.836, 6.162], [5.504, 8.436, 10.944], [0.452, 1.694, 9.072], [10.342, 3.314, 7.061], [0.319, 0.886, 11.432], [8.555, 3.88, 13.399], [9.23, 7.217, 5.976], [3.787, 1.39, 11.599], [6.46, 0.196, 12.138], [4.452, 5.138, 9.836], [9.164, 4.634, 9.138], [0.004, 2.155, 10.537], [4.172, 0.146, 9.018], [10.314, 9.873, 11.739], [8.921, 2.456, 10.434], [8.524, 4.511, 11.857], [1.57, 10.48, 14.31], [2.088, 3.849, 12.029], [7.96, 9.428, 8.256], [3.406, 2.899, 12.007], [7.378, 0.094, 10.768], [6.523, 4.466, 5.765], [3.907, 4.44, 5.628], [3.986, 0.092, 5.873], [7.987, 9.332, 9.904], [1.427, 7.761, 5.799], [8.323, 10.082, 6.83], [9.632, 4.585, 14.367], [4.616, 7.171, 11.372], [5.176, 6.732, 5.865], [1.083, 5.178, 8.452], [6.45, 5.825, 7.983], [5.37, 0.556, 8.012], [0.4, 10.364, 15.952], [9.019, 2.293, 13.359], [7.491, 4.351, 23.131], [10.013, 9.327, 17.659], [5.982, 9.588, 19.475], [5.891, 8.287, 21.034], [7.491, 8.132, 24.509], [0.496, 6.885, 22.928], [3.991, 4.357, 23.14], [5.742, 5.468, 23.414], [3.989, 8.135, 24.515], [4.526, 10.315, 15.886], [5.741, 0.223, 23.422], [0.491, 4.356, 23.14], [9.241, 1.586, 24.902], [9.178, 5.691, 21.324], [2.24, 1.591, 24.91], [3.991, 2.887, 24.534], [5.741, 1.588, 24.9], [2.559, 4.507, 19.72], [7.517, 6.96, 20.765], [0.45, 0.701, 19.387], [2.241, 9.283, 24.946], [2.241, 4.035, 24.953], [5.72, 5.8, 21.318], [9.31, 0.46, 21.322], [9.237, 4.031, 24.951], [0.494, 9.61, 23.13], [3.983, 1.638, 22.947], [3.156, 2.869, 15.616], [2.24, 6.841, 24.893], [4.317, 5.141, 14.06], [7.49, 1.633, 22.945], [2.277, 3.015, 21.159], [2.223, 6.015, 21.097], [5.705, 0.688, 21.174], [10.234, 4.811, 17.014], [7.663, 1.699, 20.849], [5.626, 2.043, 15.201], [3.979, 6.886, 22.929], [9.346, 9.655, 19.588], [0.493, 8.133, 24.514], [5.743, 9.279, 24.941], [2.241, 0.229, 23.427], [7.491, 9.606, 23.123], [1.685, 5.748, 15.387], [7.332, 5.654, 19.214], [3.989, 9.61, 23.13], [3.737, 1.347, 16.798], [0.491, 2.886, 24.534], [3.912, 1.763, 20.824], [9.242, 6.836, 24.882], [0.221, 6.979, 20.829], [9.241, 5.467, 23.414], [2.241, 5.473, 23.418], [4.215, 7.128, 20.833], [6.892, 3.169, 19.802], [5.744, 4.033, 24.952], [2.081, 0.142, 17.245], [3.75, 8.815, 19.815], [5.739, 6.839, 24.88], [0.493, 1.638, 22.947], [7.491, 2.884, 24.53], [4.044, 6.064, 19.082], [7.612, 0.37, 19.351], [9.24, 9.276, 24.94], [9.214, 3.001, 20.903], [0.468, 2.046, 20.841], [9.242, 0.223, 23.423], [0.291, 8.37, 15.412], [7.489, 6.88, 22.926], [2.167, 10.033, 19.245], [5.458, 9.079, 17.66], [10.197, 7.216, 16.892], [7.626, 8.407, 19.245], [4.738, 9.149, 16.52], [7.441, 4.089, 17.328], [1.932, 10.158, 13.054], [10.037, 6.346, 18.992], [3.809, 0.912, 18.979], [0.926, 3.914, 15.445], [1.521, 3.641, 13.497], [0.869, 8.652, 19.951], [7.016, 4.049, 13.931], [9.185, 8.246, 21.118], [4.108, 7.984, 16.057], [5.867, 4.304, 18.454], [8.451, 6.957, 16.536], [9.226, 2.484, 18.226], [2.329, 0.455, 21.202], [3.29, 6.319, 16.868], [5.051, 2.741, 17.576], [4.314, 3.56, 19.938], [0.509, 2.143, 15.914], [9.194, 4.209, 18.772], [5.766, 9.246, 12.315], [4.979, 5.264, 16.602], [1.733, 7.402, 17.56], [0.68, 3.771, 19.498], [5.085, 3.658, 14.678], [2.48, 4.631, 17.659]]}, "structure_after_r2SCAN": {"cell_angstrom": [10.5, 10.5, 30.0], "elements": "O O Si Si Si Si O Si O O O Si O O O O O O O O Si Si Si Si O O O O O O O Si O O O O O O Si O Si O O O Si Si Si Si O O Si Si Si O O O Si O O O O O O Si Si Si O O O O O O Hf O O O Hf O Hf O O Hf Hf O Hf O O O O Hf O Hf Hf O O O O O O O O O O O O O O O O Hf O O Hf Hf O Hf O O O O Hf Hf Hf O Hf Hf Hf Hf O O O O O O Hf O O O O Hf Hf O O Hf O U O B O B O O U O O O O O U O O O U O O O U O O O O U O", "tags": "01000011111001110101001001000010001001101101101111101111101100010011000011211122222122212221112211222121211111121222211212121221121122211211212111111111111111111111111111111", "positions_angstrom": [[1.488, 1.186, 6.847], [3.622, 1.328, 9.974], [5.208, 3.607, 6.191], [2.001, 6.512, 8.412], [0.108, 1.765, 7.541], [2.524, 10.424, 6.621], [0.904, 3.363, 11.07], [8.63, 0.805, 13.844], [2.625, 5.324, 11.721], [1.156, 9.238, 12.31], [7.06, 0.551, 13.593], [10.142, 4.735, 7.841], [2.964, 9.984, 8.14], [9.485, 9.13, 10.508], [4.688, 9.422, 9.945], [9.125, 0.638, 15.35], [0.076, 7.246, 5.047], [5.358, 1.365, 11.927], [6.92, 10.474, 6.059], [9.251, 10.063, 12.988], [5.449, 0.636, 6.393], [6.545, 5.991, 6.332], [3.55, 6.158, 10.706], [3.738, 6.014, 6.056], [5.057, 3.62, 7.807], [6.749, 4.006, 9.872], [7.717, 6.801, 5.576], [5.443, 2.107, 5.714], [2.614, 6.814, 5.223], [1.752, 9.341, 5.689], [2.472, 7.028, 9.844], [5.653, 4.68, 8.87], [9.348, 0.839, 7.032], [1.266, 7.563, 7.415], [6.932, 8.093, 10.267], [9.539, 5.99, 7.02], [3.376, 6.123, 7.641], [3.005, 0.235, 12.355], [8.298, 3.978, 10.329], [9.103, 8.836, 6.162], [5.479, 8.436, 10.953], [0.441, 1.719, 9.081], [10.342, 3.314, 7.061], [0.252, 0.863, 11.426], [8.477, 3.894, 13.357], [9.23, 7.217, 5.976], [3.79, 1.401, 11.591], [6.436, 0.188, 12.165], [4.447, 5.142, 9.832], [9.17, 4.648, 9.143], [-0.03, 2.146, 10.546], [4.172, 0.146, 9.018], [10.259, 9.858, 11.761], [8.894, 2.472, 10.433], [8.51, 4.552, 11.841], [1.503, 10.732, 14.2], [2.058, 3.869, 12.082], [7.96, 9.428, 8.256], [3.358, 2.876, 12.118], [7.353, 0.087, 10.791], [6.523, 4.466, 5.765], [3.907, 4.44, 5.628], [3.986, 0.092, 5.873], [7.957, 9.327, 9.904], [1.427, 7.761, 5.799], [8.323, 10.082, 6.83], [9.555, 4.553, 14.38], [4.6, 7.164, 11.383], [5.176, 6.732, 5.865], [1.083, 5.178, 8.452], [6.45, 5.825, 7.983], [5.37, 0.556, 8.012], [0.468, 10.665, 15.9], [8.91, 2.311, 13.274], [7.577, 4.716, 23.09], [10.156, 9.564, 17.634], [6.068, 9.964, 19.431], [5.955, 8.634, 20.993], [7.578, 8.497, 24.469], [0.582, 7.25, 22.888], [4.078, 4.722, 23.1], [5.828, 5.832, 23.373], [4.076, 8.5, 24.475], [4.269, 10.321, 15.486], [5.828, 0.588, 23.382], [0.578, 4.721, 23.099], [9.327, 1.951, 24.862], [9.268, 6.056, 21.267], [2.327, 1.956, 24.869], [4.077, 3.252, 24.493], [5.828, 1.953, 24.859], [2.602, 4.83, 19.665], [7.574, 7.317, 20.702], [0.525, 1.024, 19.311], [2.328, 9.648, 24.906], [2.328, 4.4, 24.912], [5.781, 6.14, 21.235], [9.426, 0.803, 21.277], [9.324, 4.396, 24.911], [0.58, 9.975, 23.089], [4.07, 2.003, 22.906], [3.188, 2.994, 15.734], [2.326, 7.206, 24.853], [4.129, 5.276, 14.049], [7.576, 1.998, 22.904], [2.384, 3.386, 21.143], [2.321, 6.354, 21.046], [5.788, 1.045, 21.109], [10.132, 5.078, 17.002], [7.776, 2.037, 20.834], [5.51, 2.14, 15.155], [4.066, 7.251, 22.889], [9.43, 9.993, 19.519], [0.58, 8.498, 24.474], [5.83, 9.644, 24.901], [2.328, 0.594, 23.387], [7.578, 9.971, 23.083], [1.537, 6.058, 15.455], [7.535, 5.988, 19.174], [4.076, 9.975, 23.089], [3.98, 1.431, 16.717], [0.577, 3.251, 24.494], [3.958, 2.095, 20.783], [9.329, 7.201, 24.841], [0.327, 7.344, 20.797], [9.328, 5.832, 23.373], [2.327, 5.838, 23.378], [4.286, 7.458, 20.754], [7.02, 3.529, 19.808], [5.831, 4.398, 24.912], [2.199, 0.372, 17.156], [3.88, 9.153, 19.703], [5.826, 7.204, 24.84], [0.579, 2.003, 22.907], [7.578, 3.249, 24.49], [4.082, 6.379, 18.958], [7.728, 0.709, 19.342], [9.326, 9.641, 24.899], [9.328, 3.344, 20.948], [0.579, 2.349, 20.795], [9.329, 0.588, 23.382], [0.341, 8.661, 15.36], [7.576, 7.245, 22.885], [2.242, 10.354, 19.149], [5.472, 10.129, 17.507], [10.37, 7.469, 16.823], [7.63, 8.736, 19.131], [4.848, 9.51, 16.395], [7.46, 4.393, 17.288], [1.891, 10.23, 12.993], [10.324, 6.631, 18.959], [3.757, 1.298, 18.96], [0.851, 4.157, 15.506], [1.525, 3.828, 13.593], [0.981, 9.002, 19.957], [6.93, 4.093, 13.863], [9.24, 8.591, 21.005], [4.682, 8.09, 16.363], [5.928, 4.495, 18.371], [8.615, 7.319, 16.501], [9.232, 2.857, 18.346], [2.382, 0.808, 21.174], [3.406, 6.543, 16.76], [5.303, 2.806, 17.597], [4.375, 3.861, 19.791], [0.493, 2.38, 16.013], [9.241, 4.58, 18.9], [5.739, 9.24, 12.327], [4.93, 5.263, 16.483], [2.037, 7.774, 17.428], [0.777, 4.012, 19.46], [4.931, 3.738, 14.533], [2.456, 4.919, 17.608]]}, "run_times": ["melt and quench of 2 cells with the learned potential PET-MAD, 64 runs (173 atoms): 2,401 to 6,276 s each on 4 vCPUs (AMD EPYC, Intel Xeon).", "r²SCAN relaxation, 126 runs (173 atoms): 574 to 7,458 s each on 16 vCPUs (AMD EPYC, Intel Xeon).", "HSE06 single point, 4 runs (173 atoms): 693 to 2,666 s each on 16 vCPUs (AMD EPYC, Intel Xeon)."]}